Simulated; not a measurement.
{"formula": "Nd2Mo4O15", "space_group": "P-1", "property": "relaxed structure and formation energy", "method": {"name": "r²SCAN", "program": "our DFT code", "known_error": "On compounds of trivalent lanthanides with 4f in the core in our tests, it missed measured volumes by 1.5% and five formation enthalpies by 0.1 eV per atom on average. Its competing phases and elements may have used any of our builds. Put on one zero, their energies agreed within 0.13 meV per atom in nine of ten, but about one magnetic run in fifty ended in another state."}, "notes": ["A learned potential took the relaxation's first steps, and DFT finished it. No distortion of lower symmetry was looked for, except any that an order of spins or orbitals brings, so the crystal may be unstable against one.", "The hull is built from a list of measured and predicted phases of these elements, in the same method. Most of those were relaxed by a learned potential and then loosely by DFT, which in a few left the potential's cell as it was.", "A label such as Nd1 counts that element's sites, in the structure's order.", "The formation energy is relative to double hcp Nd, bcc Mo and O₂ molecules.", "A real form can lie above another if it is made at high pressure or temperature. DFT can also misrank two forms, as r²SCAN puts rutile above anatase, and hcp Co above bcc.", "Nd is calculated as trivalent, with its 4f electrons held in the core, so their moment and levels are left out. Its PAW file is pslibrary's, regenerated with an added f projector that was set by agreement with VASP.", "Holding 4f in the core leaves false steps in formation energy from one lanthanide to the next. In our tests against measurement, and relative to La₂O₃, the sesquioxides in plain r²SCAN are bound too weakly by 0.4 eV for each Pr, 0.25 for Nd and 0.1 for Sm, and too strongly by up to 0.1 for Tb to Er and 0.2 for Tm. Gd's and Lu's, with 4f in the valence, are 0.15 and 0.2 too weak on that scale. The steps are smaller in alloys. The energy above the hull mostly cancels these steps. A frozen 4f shell overstates the lanthanides' contraction. In our r²SCAN tests against measured cells, insulators' volumes were typically 2% too large with Pr or Nd and 1 to 2% too small with Dy to Tm, against 0.5% too large with Y, La or Lu.", "The gap in r²SCAN is usually too narrow, but the 4f levels that are left out, above all Pr's and Tb's, can really lie inside a wide gap, and make the real one narrower still."], "values": {"formation_energy_eV_per_atom": -2.577, "energy_above_hull_meV_per_atom": 11, "band_gap_eV": 3.42, "gap_is_direct": false, "least_direct_gap_eV": 3.44, "density_g_per_cm3": 4.67, "volume_Å3_per_atom": 15.44, "magnetic_order_without_4f_moments": "none", "dimensions_of_bonding": 3, "is_polar": false, "nearest_neighbours_Å": {"Mo–O": 1.68, "Nd–O": 2.35}, "neighbours": {"Nd1": "8 O at 2.38 to 2.73 Å", "Nd2": "8 O (7 at 2.35 to 2.55 and 1 at 3.15 Å)", "Mo1, Mo2 and Mo3": "4 O at 1.73 to 1.83 Å [MoO₄ tetrahedron, angles 105 to 116°]", "Mo4": "6 O (5 at 1.68 to 2.12 and 1 at 2.41 Å) [MoO₆ octahedron, uneven bonds, angles 75 to 104°]", "O1, O2 and O4": "1 Mo at 1.77 to 1.81 Å and 2 Nd at 2.44 to 2.73 Å", "O3, O5, O7, O9, O10, O13 and O15": "1 Mo at 1.75 to 1.76 Å and 1 Nd at 2.35 to 2.43 Å", "O6": "2 Mo at 1.83 and 1.96 Å (141° apart)", "O8": "2 Mo at 1.73 and 2.41 Å (139° apart)", "O11": "1 Mo at 1.76 Å and 2 Nd at 2.43 and 3.15 Å", "O12": "2 Mo at 1.89 and 2.12 Å (105° apart) and 1 Nd at 2.38 Å", "O14": "1 Mo at 1.68 Å"}, "shortest_distances_of_other_pairs_Å": {"Mo–Mo": 3.18, "Nd–Mo": 3.6, "Nd–Nd": 3.82}, "lowest_mixture_of_other_formulas": [{"formula": "Nd2Mo3O12", "space_group": "C2/c", "share_of_atoms": 0.809, "formation_energy_eV_per_atom": -2.709, "structure_is_from": "the Materials Project"}, {"formula": "MoO3", "space_group": "P2_1/c", "share_of_atoms": 0.191, "formation_energy_eV_per_atom": -2.069, "structure_is_from": "the Materials Project"}], "energy_above_that_mixture_meV_per_atom": 10}, "measured": ["Measured at an unlisted temperature: a = 7.400 Å, b = 7.499 Å, c = 11.729 Å, α = 88.92°, β = 83.96° and γ = 84.20° (Zhao et al., Acta Crystallographica E, 2010; COD 2228589). The relaxed volume is 0.7% larger. In the measured cell, the relaxed fractional coordinates put every atom within 0.21 Å of its measured place.", "Measured: volume 15.33 Å³/atom (293 K, diffraction)."], "structure": {"cell": {"a": 7.333, "b": 7.541, "c": 11.859, "alpha": 88.64, "beta": 83.11, "gamma": 84.77}, "sites": [["Nd", "2i", 0.1784, 0.0934, 0.223], ["Nd", "2i", 0.2616, 0.5944, 0.778], ["Mo", "2i", 0.0644, 0.7538, 0.4758], ["Mo", "2i", 0.2224, 0.5774, 0.1277], ["Mo", "2i", 0.2705, 0.0793, 0.8719], ["Mo", "2i", 0.4094, 0.3295, 0.4645], ["O", "2i", 0.0722, 0.4085, 0.1803], ["O", "2i", 0.0848, 0.7398, 0.6229], ["O", "2i", 0.1244, 0.9531, 0.4067], ["O", "2i", 0.1487, 0.9103, 0.8148], ["O", "2i", 0.1556, 0.7863, 0.1893], ["O", "2i", 0.1715, 0.2796, 0.5483], ["O", "2i", 0.2012, 0.1032, 0.0173], ["O", "2i", 0.2004, 0.5745, 0.4127], ["O", "2i", 0.2163, 0.6042, 0.9814], ["O", "2i", 0.232, 0.2881, 0.8051], ["O", "2i", 0.3787, 0.2409, 0.3323], ["O", "2i", 0.417, 0.5129, 0.5963], ["O", "2i", 0.4465, 0.5009, 0.1533], ["O", "2i", 0.453, 0.8295, 0.4776], ["O", "2i", 0.4949, -0.0052, 0.1508]], "relaxed_in": "r²SCAN", "before_relaxation": {"source": "a measured one from the Crystallography Open Database", "space_group": "P-1", "cell": {"a": 7.4, "b": 7.499, "c": 11.729, "alpha": 88.92, "beta": 83.96, "gamma": 84.2}, "sites": [["Nd", "2i", 0.1789, 0.0906, 0.2236], ["Nd", "2i", 0.2552, 0.5878, 0.7752], ["Mo", "2i", 0.0607, 0.7467, 0.4712], ["Mo", "2i", 0.228, 0.5701, 0.128], ["Mo", "2i", 0.2722, 0.0714, 0.8711], ["Mo", "2i", 0.4058, 0.3277, 0.472], ["O", "2i", 0.0756, 0.408, 0.1806], ["O", "2i", 0.0771, 0.7348, 0.6202], ["O", "2i", 0.1212, 0.9479, 0.4056], ["O", "2i", 0.1456, 0.9059, 0.8128], ["O", "2i", 0.1638, 0.7841, 0.1853], ["O", "2i", 0.168, 0.2917, 0.5608], ["O", "2i", 0.2035, 0.0974, 0.017], ["O", "2i", 0.2046, 0.5695, 0.4086], ["O", "2i", 0.2253, 0.593, 0.9809], ["O", "2i", 0.238, 0.2803, 0.8036], ["O", "2i", 0.3677, 0.227, 0.3442], ["O", "2i", 0.4158, 0.5255, 0.5968], ["O", "2i", 0.4451, 0.4864, 0.1581], ["O", "2i", 0.4665, 0.8313, 0.461], ["O", "2i", 0.4983, 0.0078, 0.1526]]}}, "notes_on_the_results": {"notes": ["Through its 8 O, Nd1 shares a face with 1 Nd, and corners with 1 Nd and 8 Mo. Through its 8 O, Nd2 shares a face with 1 Nd, an edge with 1 Mo, and corners with 1 Nd and 7 Mo. Through its 4 O, Mo1 shares corners with 3 Nd and 2 Mo (Mo–O–Mo 139 to 141°). Through their 4 O, Mo2 and Mo3 each share corners with 5 Nd. Through its 6 O, Mo4 shares edges with 1 Nd and 1 Mo, and corners with 2 Nd and 2 Mo (Mo–O–Mo 139 to 141°).", "The crystal lies 11 meV per atom above another structure of this formula, a measured one (COD 1535931) in space group P-1 too but with its atoms arranged differently. That structure has a formation energy of −2.588 eV per atom and 15.9 Å³ per atom, and is listed with 63 atoms in its primitive cell. On its own mesh of k-points, that structure's gap is 2.9 eV in r²SCAN.", "The MoO₃ in the mixture lies 28 meV per atom below a measured form, which is in space group Pnma (COD 9014987).", "The relaxed crystal is itself among the listed phases, one from the Materials Project, and the Materials Project or the COD lists a sample in its space group.", "No moments survive from a start with parallel spins.", "The band gap is indirect, from a point near k = (0.53, 0.16, 0.41) to the zone-boundary point k = (0.5, 0.5, 0.5). At their nearest, the two edges' k-points lie 0.29 Å⁻¹ apart. The least direct gap lies at a point near k = (0.53, 0.16, 0.41). Here k is in the reciprocal axes of the conventional cell."]}, "run_times": {"relaxation_and_ground_state": ["The learned potential PET-OMat, first guess at the structure, which DFT may not use (42 atoms): 15 s on 4 vCPUs (AMD EPYC).", "Our DFT code, r²SCAN single point, 2 runs (42 atoms): 39 s (18 k-points, spin-polarised) and 3.4 min (75 k-points) on 4 vCPUs.", "Our DFT code, r²SCAN relaxation (42 atoms, 18 k-points, 12 steps): 1.9 min on 4 vCPUs (Intel Xeon Platinum 8488C).", "Our DFT code, r²SCAN single point with band energies, 2 runs (42 atoms, 18 k-points): 38 s (bands at 23 k-points) and 68 s (bands at 96 k-points) on 16 vCPUs (Intel Xeon).", "Together these used 53 vCPU-minutes."]}}